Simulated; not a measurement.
{"formula": "Ag3NbS4", "space_group": "P-43m", "property": "Seebeck coefficient against doping and temperature", "of": {"carriers": "holes"}, "method": {"name": "Boltzmann equation at a constant relaxation time, on HSE06's bands with spin–orbit coupling, as our own script fitted them to its levels and r²SCAN's", "program": "The DFT code and BoltzTraP2 26.3.1", "known_error": "In our only tests with gaps over 1 eV in r²SCAN, on three oxides and TiCoSb, whose gaps reach 2.2 eV, it fell short of all 14 measured coefficients, typically by a third."}, "notes": ["BoltzTraP2 interpolated the bands from 82 k-points that symmetry leaves distinct, and misses further points near the edges by about 1 meV.", "Each mass is that of one parabolic band with as many holes and the same conductivity or Seebeck coefficient.", "While one sign of carrier conducts, the coefficient depends on how the relaxation time changes with energy, and not on its length. The second set of values has scattering in proportion to the density of states, which in doped crystals missed measurements by more, nearly always falling short, and sometimes had the wrong sign.", "The highest power factor is sought among the dopings of 10¹⁷ to 10²¹ per cm³ that give the coefficient the carriers' own sign, and leave the Fermi level within 0.5 eV of the gap.", "Doping only moves the Fermi level in the static crystal's bands, which is crude at 10²¹ per cm³. Phonon drag and polarons are left out, and whether the crystal can be so doped or so heated isn't calculated.", "The remaining notes are on the crystal's structure and ground state.", "r²SCAN+rVV10 puts Cu's and Ag's filled d levels too high, so such a compound's gap is typically 0.6 to 1.1 eV too narrow, and can close."], "structure": {"cell": {"a": 5.988}, "sites": [["Ag", "3c", 0, 0.5, 0.5], ["Nb", "1b", 0.5, 0.5, 0.5], ["S", "4e", 0.2741, 0.2741, 0.2741]], "relaxed_in": "r²SCAN+rVV10", "starting_structure": "a calculated one, made by putting other elements into a structure from the Materials Project or the Crystallography Open Database and relaxing it with the learned potential PET-OMat"}, "values": {"net_doping_per_cm3": [1e+18, 1e+19, 1e+20, 1e+21], "seebeck_coefficient_microvolt_per_K": {"300 K": [556, 364, 200, 73], "600 K": [685, 488, 295, 123], "900 K": [738, 540, 343, 156]}, "seebeck_coefficient_with_scattering_by_density_of_states_microvolt_per_K": {"300 K": [428, 238, 101, 46], "600 K": [577, 381, 203, 84], "900 K": [657, 460, 269, 113]}, "conductivity_over_relaxation_time_1e18_per_ohm_m_s": {"300 K": [0.03, 0.3, 2.9, 28], "600 K": [0.029, 0.29, 2.8, 27], "900 K": [0.027, 0.27, 2.7, 25]}, "fermi_level_below_the_valence_band_top_eV": {"300 K": [-0.09, -0.02, 0.05, 0.18], "600 K": [-0.25, -0.13, -0.01, 0.17], "900 K": [-0.44, -0.27, -0.08, 0.14]}, "conductivity_mass_in_electron_masses": {"300 K": [0.95, 0.95, 0.96, 0.99], "600 K": [0.98, 0.98, 0.99, 1.0], "900 K": [1.0, 1.0, 1.1, 1.1]}, "seebeck_mass_in_electron_masses": {"300 K": [1.6, 1.7, 2.1, 2.5], "600 K": [2.2, 2.2, 2.3, 2.3], "900 K": [2.2, 2.2, 2.2, 2.1]}, "highest_power_factor_over_relaxation_time_1e10_W_per_m_K2_s": {"300 K": 17, "600 K": 42, "900 K": 61}, "doping_at_that_power_factor_per_cm3": {"300 K": 5e+20, "600 K": 7e+20, "900 K": 9e+20}, "seebeck_coefficient_at_that_power_factor_microvolt_per_K": {"300 K": 103, "600 K": 147, "900 K": 168}, "gap_of_these_bands_eV": 2.52}, "ground_state": {"method": "r²SCAN+rVV10", "program": "dft", "energy_above_hull_meV_per_atom": 41, "magnetic_order": "none"}, "notes_on_the_results": {"notes": ["The bands are r²SCAN's, corrected by a fit to HSE06's own levels at 34 k-points. Near the edges the fit misses a point that is left out of it by about 4 meV, on average.", "The bands have a gap of 2.52 eV, against a gap of 1.81 eV in r²SCAN with spin–orbit coupling.", "Within 0.3 eV of their top, the valence bands have maxima at R (one valley) and at R (one valley, shared by 2 bands, 0.06 eV lower). Valleys with a barrier of under 15 meV between them count as one."]}, "run_times": {"this_property": ["r²SCAN single point, 2 runs (8 atoms): 8 s (54 k-points) and 12 s (256 k-points) on 4 vCPUs (AMD EPYC).", "r²SCAN single point with band energies, 2 runs (8 atoms, 54 k-points): 11 s (bands at 19 k-points) and 13 s (bands at 13 k-points) on 4 vCPUs (AMD EPYC).", "r²SCAN+SOC single point with band energies, 2 runs (8 atoms, 54 k-points): 11 s (bands at 19 k-points) and 32 s (bands at 91 k-points) on 16 vCPUs (Intel Xeon).", "r²SCAN+SOC single point with band energies, 3 runs (8 atoms, 54 k-points): from 23 s (bands at 4 k-points) to 28 s (bands at 7 k-points) on 4 vCPUs (Intel Xeon), summing to 77 s.", "Gaussian-process model of a hybrid's correction to the bands, 3 runs: 2 s each on 4 vCPUs (AMD EPYC), summing to 6 s.", "HSE06+SOC single point with band energies, 2 runs (8 atoms, 3×3×3 k-mesh, light settings): 1.7 min (bands at 12 k-points) and 4.6 min (bands at 18 k-points) on 16 vCPUs (Intel Xeon).", "BoltzTraP2, band interpolation and Boltzmann transport (8 atoms, 18 bands, 82 irreducible k-points): 7 s on 4 vCPUs (AMD EPYC).", "BoltzTraP2, band interpolation and search for valleys (8 atoms, 18 bands, 82 irreducible k-points): 2 s on 4 vCPUs (AMD EPYC).", "Together these used 2.0 vCPU-hours."]}}